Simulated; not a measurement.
{"series": "XPS lines: the N vacancy in a stack of SiO₂ on the polar faces of GaN, by its depth at interface 1, the Ga face, (0001), of GaN under SiO₂", "what_changes": "its depth. The atom with the hole differs too, as each member says", "about": "These values are gathered from the members' own records, and the series may have further members that aren't given here. A pair of members is compared in the methods that have both. The methods disagree on it if two put it in opposite orders, each by more than any stated margin, and it's otherwise too close to tell if one is within that margin. Signs are counted likewise. A percentage is null where the mean size is within the margin. Agreement between methods doesn't show that they're right.", "quantities": [{"quantity": "the change that the defect makes in an atom's Ga 2p binding energy, in eV, with the defect in charge −1", "methods_and_checks": ["XPS binding energies by ΔSCF in VASP 6.6.1, with plane waves to 420 eV and PAW potentials, in the screened hybrid HSE06, the meta-GGA r²SCAN and the GGA PBEsol, each self-consistent. A binding energy is the total energy with one core electron taken from one atom, less the ground state's, with the atoms held. The valence electrons relax about the hole. The hole is spherical and has no spin, and the other core electrons are frozen, so there are no multiplets, spin–orbit splittings, satellites or widths. The structures were relaxed beforehand in our DFT code's HSE06. The runs have the one k-point (¼, ¼, ¼). The electron leaves the cell, and the hole's periodic images are removed by this study's own solution of Komsa and Pasquarello's model, with the layers' calculated optical permittivities. That leaves a lone hole at its nearest interface, with the thick layer on each side going on for ever, and with any layer of under 8.5 Å between them as it is. No layer has free carriers. The defect has the lowest form that a search found near its site, from starts that were built by rule or proposed by learned potentials. It's named as it was built, and its bonds show what it became. Only a few of the added and near atoms have a hole. Most near ones were picked for a bond to an added atom or for the largest change of their potential in our DFT code, so they aren't typical. Each charge has the spin that a search for lower electronic states found in our DFT code, and keeps it with the hole. Of the charges that stayed at the defect, those given are up to three that HSE06 has lowest as the Fermi level crosses the gap of GaN, with the one at its top, and the neutral one of a bare O vacancy. None under −4 was tried, and those over +4 only for some impurities and added protons. The defect's own images are removed by that model too, with static permittivities, and its cell is lined up with the clean stack at the far atoms. Each binding energy is calculated as a difference from the same line in a gas. A shift uses no measured value. The valence edge of GaN is its bulk's, at the layer's middle in the clean stack, in each functional's own bands, and a crystal's includes spin–orbit coupling. Its distance from this cell's last filled level is our DFT code's, with r²SCAN's for PBEsol. A measurement from the Fermi level is higher by that level's height over the edge. Against measurements, this study's HSE06 values (r²SCAN's at metals) were off on average by 0.32 eV (28.4%) in 55 shifts of atoms at interfaces or defects (with the right sign in 50 of the 51 of 0.3 eV or more), 0.33 eV (12.1%) in 16 shifts between layers (with the right sign in 16 of the 16 of 0.3 eV or more) and 0.42 eV (42% of a typical shift of 1 eV) in 38 lines counted from another element's or from a metal's Fermi level. Our marks are 25% with nine right signs in ten for each of the first two groups, and 0.5 eV for the third. By those, the first misses. Without GeO₂'s values, whose miss led us to change Ge's PAW file, the first group was 0.29 eV (26.6%) off, and the first misses. 49 more measured values have no calculated one. A measured peak's assignment to a bonding is itself often inferred, and some were measured on another shell, as Ga's and Ge's 3d. Of the shifts in the first two groups, Ga's 6 were 0.39 eV (55%) off, too small. As a test of the frozen core, HSE06's shifts between gas molecules were set against all-electron ΔSCF in PySCF: Ga 2p was, on average over 2 shifts, 0.08 eV (5%) too large. Each value is one atom's, in one small model, and atoms of one bonding differ by a few tenths of an eV in a glass. The core is frozen but for the hole."], "members": [{"member": "a vacancy of N (built at N101), 3.9 Å into the GaN from interface 1: Ga115, 1.8 Å from the defect's centre, with bonds to three N and one Ga", "HSE06": -0.86, "r²SCAN": -0.84, "PBEsol": -0.79}, {"member": "a vacancy of N (built at N133), 1.3 Å into the GaN from interface 1: Ga146, 2.0 Å from the defect's centre, with bonds to two N and two O", "note": "With the defect in charge −1, a neighbouring O has moved into the vacant site; O247 lies 3.2 Å from its own site in the clean stack; O247 has moved onto the site of N133. ", "HSE06": -0.31, "r²SCAN": -0.29, "PBEsol": -0.28}, {"member": "a vacancy of N (built at N133), 1.3 Å into the GaN from interface 1: Ga149, 2.3 Å from the defect's centre, with bonds to two N", "note": "With the defect in charge −1, a neighbouring O has moved into the vacant site; O247 lies 3.2 Å from its own site in the clean stack; O247 has moved onto the site of N133. ", "HSE06": -2.04, "r²SCAN": -1.94, "PBEsol": -1.82}, {"member": "a vacancy of N (built at N68), 5.9 Å into the GaN from interface 2: Ga83, 1.8 Å from the defect's centre, with bonds to three N and one Ga", "HSE06": -0.87, "r²SCAN": -0.86, "PBEsol": -0.8}, {"member": "a vacancy of N (built at N68), 5.9 Å into the GaN from interface 2: Ga86, 1.8 Å from the defect's centre, with bonds to three N and one Ga", "HSE06": -0.81, "r²SCAN": -0.8, "PBEsol": -0.76}], "agreement": {"margin": 0.1, "all methods": {"on_each_member's_sign": {"agree": 5, "disagree": 0}, "on_each_pair's_order": {"agree": 7, "disagree": 0, "too_close_to_tell": 3}}, "r²SCAN against HSE06": {"on_each_member's_sign": {"agree": 5, "disagree": 0}, "on_each_pair's_order": {"agree": 7, "disagree": 0, "too_close_to_tell": 3}, "mean_difference": 0.032, "mean_absolute_difference_as_percent_of_the_mean_size": 3.3, "mean_absolute_difference_in_changes_between_members_as_percent_of_their_mean_size": 5.4}, "PBEsol against HSE06": {"on_each_member's_sign": {"agree": 5, "disagree": 0}, "on_each_pair's_order": {"agree": 7, "disagree": 0, "too_close_to_tell": 3}, "mean_difference": 0.088, "mean_absolute_difference_as_percent_of_the_mean_size": 9.0, "mean_absolute_difference_in_changes_between_members_as_percent_of_their_mean_size": 11.4}}}, {"quantity": "the change that the defect makes in an atom's Ga 2p binding energy, in eV, with the defect in charge +1", "methods_and_checks": ["XPS binding energies by ΔSCF in VASP 6.6.1, with plane waves to 420 eV and PAW potentials, in the screened hybrid HSE06, the meta-GGA r²SCAN and the GGA PBEsol, each self-consistent. A binding energy is the total energy with one core electron taken from one atom, less the ground state's, with the atoms held. The valence electrons relax about the hole. The hole is spherical and has no spin, and the other core electrons are frozen, so there are no multiplets, spin–orbit splittings, satellites or widths. The structures were relaxed beforehand in our DFT code's HSE06. The runs have the one k-point (¼, ¼, ¼). The electron leaves the cell, and the hole's periodic images are removed by this study's own solution of Komsa and Pasquarello's model, with the layers' calculated optical permittivities. That leaves a lone hole at its nearest interface, with the thick layer on each side going on for ever, and with any layer of under 8.5 Å between them as it is. No layer has free carriers. The defect has the lowest form that a search found near its site, from starts that were built by rule or proposed by learned potentials. It's named as it was built, and its bonds show what it became. Only a few of the added and near atoms have a hole. Most near ones were picked for a bond to an added atom or for the largest change of their potential in our DFT code, so they aren't typical. Each charge has the spin that a search for lower electronic states found in our DFT code, and keeps it with the hole. Of the charges that stayed at the defect, those given are up to three that HSE06 has lowest as the Fermi level crosses the gap of GaN, with the one at its top, and the neutral one of a bare O vacancy. None under −4 was tried, and those over +4 only for some impurities and added protons. The defect's own images are removed by that model too, with static permittivities, and its cell is lined up with the clean stack at the far atoms. Each binding energy is calculated as a difference from the same line in a gas. A shift uses no measured value. The valence edge of GaN is its bulk's, at the layer's middle in the clean stack, in each functional's own bands, and a crystal's includes spin–orbit coupling. Its distance from this cell's last filled level is our DFT code's, with r²SCAN's for PBEsol. A measurement from the Fermi level is higher by that level's height over the edge. Against measurements, this study's HSE06 values (r²SCAN's at metals) were off on average by 0.32 eV (28.4%) in 55 shifts of atoms at interfaces or defects (with the right sign in 50 of the 51 of 0.3 eV or more), 0.33 eV (12.1%) in 16 shifts between layers (with the right sign in 16 of the 16 of 0.3 eV or more) and 0.42 eV (42% of a typical shift of 1 eV) in 38 lines counted from another element's or from a metal's Fermi level. Our marks are 25% with nine right signs in ten for each of the first two groups, and 0.5 eV for the third. By those, the first misses. Without GeO₂'s values, whose miss led us to change Ge's PAW file, the first group was 0.29 eV (26.6%) off, and the first misses. 49 more measured values have no calculated one. A measured peak's assignment to a bonding is itself often inferred, and some were measured on another shell, as Ga's and Ge's 3d. Of the shifts in the first two groups, Ga's 6 were 0.39 eV (55%) off, too small. As a test of the frozen core, HSE06's shifts between gas molecules were set against all-electron ΔSCF in PySCF: Ga 2p was, on average over 2 shifts, 0.08 eV (5%) too large. Each value is one atom's, in one small model, and atoms of one bonding differ by a few tenths of an eV in a glass. The core is frozen but for the hole."], "members": [{"member": "a vacancy of N (built at N101), 3.9 Å into the GaN from interface 1: Ga115, 1.9 Å from the defect's centre, with bonds to three N", "HSE06": 0.61, "r²SCAN": 0.55, "PBEsol": 0.53}, {"member": "a vacancy of N (built at N133), 1.3 Å into the GaN from interface 1: Ga146, 2.3 Å from the defect's centre, with bonds to two N and one Si", "note": "With the defect in charge +1, a neighbouring O has moved into the vacant site; O247 lies 3.1 Å from its own site in the clean stack; O247 has moved onto the site of N133. ", "HSE06": 1.08, "r²SCAN": 1.02, "PBEsol": 0.96}, {"member": "a vacancy of N (built at N133), 1.3 Å into the GaN from interface 1: Ga149, 2.0 Å from the defect's centre, with bonds to two N and two O", "note": "With the defect in charge +1, a neighbouring O has moved into the vacant site; O247 lies 3.1 Å from its own site in the clean stack; O247 has moved onto the site of N133. ", "HSE06": 0.86, "r²SCAN": 0.83, "PBEsol": 0.79}, {"member": "a vacancy of N (built at N68), 5.9 Å into the GaN from interface 2: Ga83, 2.0 Å from the defect's centre, with bonds to three N", "HSE06": 0.68, "r²SCAN": 0.6, "PBEsol": 0.58}, {"member": "a vacancy of N (built at N68), 5.9 Å into the GaN from interface 2: Ga86, 1.9 Å from the defect's centre, with bonds to three N", "HSE06": 0.67, "r²SCAN": 0.6, "PBEsol": 0.58}], "agreement": {"margin": 0.1, "all methods": {"on_each_member's_sign": {"agree": 5, "disagree": 0}, "on_each_pair's_order": {"agree": 7, "disagree": 0, "too_close_to_tell": 3}}, "r²SCAN against HSE06": {"on_each_member's_sign": {"agree": 5, "disagree": 0}, "on_each_pair's_order": {"agree": 7, "disagree": 0, "too_close_to_tell": 3}, "mean_difference": -0.06, "mean_absolute_difference_as_percent_of_the_mean_size": 7.7, "mean_absolute_difference_in_changes_between_members_as_percent_of_their_mean_size": 9.7}, "PBEsol against HSE06": {"on_each_member's_sign": {"agree": 5, "disagree": 0}, "on_each_pair's_order": {"agree": 7, "disagree": 0, "too_close_to_tell": 3}, "mean_difference": -0.092, "mean_absolute_difference_as_percent_of_the_mean_size": 11.8, "mean_absolute_difference_in_changes_between_members_as_percent_of_their_mean_size": 10.6}}}, {"quantity": "the change that the defect makes in an atom's Ga 2p binding energy, in eV, with the defect in charge +3", "methods_and_checks": ["XPS binding energies by ΔSCF in VASP 6.6.1, with plane waves to 420 eV and PAW potentials, in the screened hybrid HSE06, the meta-GGA r²SCAN and the GGA PBEsol, each self-consistent. A binding energy is the total energy with one core electron taken from one atom, less the ground state's, with the atoms held. The valence electrons relax about the hole. The hole is spherical and has no spin, and the other core electrons are frozen, so there are no multiplets, spin–orbit splittings, satellites or widths. The structures were relaxed beforehand in our DFT code's HSE06. The runs have the one k-point (¼, ¼, ¼). The electron leaves the cell, and the hole's periodic images are removed by this study's own solution of Komsa and Pasquarello's model, with the layers' calculated optical permittivities. That leaves a lone hole at its nearest interface, with the thick layer on each side going on for ever, and with any layer of under 8.5 Å between them as it is. No layer has free carriers. The defect has the lowest form that a search found near its site, from starts that were built by rule or proposed by learned potentials. It's named as it was built, and its bonds show what it became. Only a few of the added and near atoms have a hole. Most near ones were picked for a bond to an added atom or for the largest change of their potential in our DFT code, so they aren't typical. Each charge has the spin that a search for lower electronic states found in our DFT code, and keeps it with the hole. Of the charges that stayed at the defect, those given are up to three that HSE06 has lowest as the Fermi level crosses the gap of GaN, with the one at its top, and the neutral one of a bare O vacancy. None under −4 was tried, and those over +4 only for some impurities and added protons. The defect's own images are removed by that model too, with static permittivities, and its cell is lined up with the clean stack at the far atoms. Each binding energy is calculated as a difference from the same line in a gas. A shift uses no measured value. The valence edge of GaN is its bulk's, at the layer's middle in the clean stack, in each functional's own bands, and a crystal's includes spin–orbit coupling. Its distance from this cell's last filled level is our DFT code's, with r²SCAN's for PBEsol. A measurement from the Fermi level is higher by that level's height over the edge. Against measurements, this study's HSE06 values (r²SCAN's at metals) were off on average by 0.32 eV (28.4%) in 55 shifts of atoms at interfaces or defects (with the right sign in 50 of the 51 of 0.3 eV or more), 0.33 eV (12.1%) in 16 shifts between layers (with the right sign in 16 of the 16 of 0.3 eV or more) and 0.42 eV (42% of a typical shift of 1 eV) in 38 lines counted from another element's or from a metal's Fermi level. Our marks are 25% with nine right signs in ten for each of the first two groups, and 0.5 eV for the third. By those, the first misses. Without GeO₂'s values, whose miss led us to change Ge's PAW file, the first group was 0.29 eV (26.6%) off, and the first misses. 49 more measured values have no calculated one. A measured peak's assignment to a bonding is itself often inferred, and some were measured on another shell, as Ga's and Ge's 3d. Of the shifts in the first two groups, Ga's 6 were 0.39 eV (55%) off, too small. As a test of the frozen core, HSE06's shifts between gas molecules were set against all-electron ΔSCF in PySCF: Ga 2p was, on average over 2 shifts, 0.08 eV (5%) too large. Each value is one atom's, in one small model, and atoms of one bonding differ by a few tenths of an eV in a glass. The core is frozen but for the hole."], "members": [{"member": "a vacancy of N (built at N101), 3.9 Å into the GaN from interface 1: Ga115, 2.4 Å from the defect's centre, with bonds to three N", "HSE06": 2.18, "r²SCAN": 2.03}, {"member": "a vacancy of N (built at N133), 1.3 Å into the GaN from interface 1: Ga146, 2.0 Å from the defect's centre, with bonds to two N and two O", "note": "With the defect in charge +3, a neighbouring O has moved into the vacant site; O247 lies 3.2 Å from its own site in the clean stack; O247 has moved onto the site of N133; 4 bonds beyond the defect's own atoms have formed or broken, so the changes include a rearrangement of the stack. "}, {"member": "a vacancy of N (built at N133), 1.3 Å into the GaN from interface 1: Ga149, 1.8 Å from the defect's centre, with bonds to two N and one O", "note": "With the defect in charge +3, a neighbouring O has moved into the vacant site; O247 lies 3.2 Å from its own site in the clean stack; O247 has moved onto the site of N133; 4 bonds beyond the defect's own atoms have formed or broken, so the changes include a rearrangement of the stack. "}, {"member": "a vacancy of N (built at N68), 5.9 Å into the GaN from interface 2: Ga83, 2.4 Å from the defect's centre, with bonds to three N", "HSE06": 2.03, "r²SCAN": 1.85}, {"member": "a vacancy of N (built at N68), 5.9 Å into the GaN from interface 2: Ga86, 2.4 Å from the defect's centre, with bonds to three N", "HSE06": 2.05, "r²SCAN": 1.87}]}, {"quantity": "the change that the defect makes in an atom's N 1s binding energy, in eV, with the defect in charge −1", "methods_and_checks": ["XPS binding energies by ΔSCF in VASP 6.6.1, with plane waves to 420 eV and PAW potentials, in the screened hybrid HSE06, the meta-GGA r²SCAN and the GGA PBEsol, each self-consistent. A binding energy is the total energy with one core electron taken from one atom, less the ground state's, with the atoms held. The valence electrons relax about the hole. The hole is spherical and has no spin, and the other core electrons are frozen, so there are no multiplets, spin–orbit splittings, satellites or widths. The structures were relaxed beforehand in our DFT code's HSE06. The runs have the one k-point (¼, ¼, ¼). The electron leaves the cell, and the hole's periodic images are removed by this study's own solution of Komsa and Pasquarello's model, with the layers' calculated optical permittivities. That leaves a lone hole at its nearest interface, with the thick layer on each side going on for ever, and with any layer of under 8.5 Å between them as it is. No layer has free carriers. The defect has the lowest form that a search found near its site, from starts that were built by rule or proposed by learned potentials. It's named as it was built, and its bonds show what it became. Only a few of the added and near atoms have a hole. Most near ones were picked for a bond to an added atom or for the largest change of their potential in our DFT code, so they aren't typical. Each charge has the spin that a search for lower electronic states found in our DFT code, and keeps it with the hole. Of the charges that stayed at the defect, those given are up to three that HSE06 has lowest as the Fermi level crosses the gap of GaN, with the one at its top, and the neutral one of a bare O vacancy. None under −4 was tried, and those over +4 only for some impurities and added protons. The defect's own images are removed by that model too, with static permittivities, and its cell is lined up with the clean stack at the far atoms. Each binding energy is calculated as a difference from the same line in a gas, and put on an absolute scale by the measured N 1s at 405.56 eV in NH₃ (as given in Huang, J. Chem. Theory Comput., 20, 7990, 2024). A shift uses no measured value. The valence edge of GaN is its bulk's, at the layer's middle in the clean stack, in each functional's own bands, and a crystal's includes spin–orbit coupling. Its distance from this cell's last filled level is our DFT code's, with r²SCAN's for PBEsol. A measurement from the Fermi level is higher by that level's height over the edge. Against measurements, this study's HSE06 values (r²SCAN's at metals) were off on average by 0.32 eV (28.4%) in 55 shifts of atoms at interfaces or defects (with the right sign in 50 of the 51 of 0.3 eV or more), 0.33 eV (12.1%) in 16 shifts between layers (with the right sign in 16 of the 16 of 0.3 eV or more) and 0.42 eV (42% of a typical shift of 1 eV) in 38 lines counted from another element's or from a metal's Fermi level. Our marks are 25% with nine right signs in ten for each of the first two groups, and 0.5 eV for the third. By those, the first misses. Without GeO₂'s values, whose miss led us to change Ge's PAW file, the first group was 0.29 eV (26.6%) off, and the first misses. 49 more measured values have no calculated one. A measured peak's assignment to a bonding is itself often inferred, and some were measured on another shell, as Ga's and Ge's 3d. As a test of the frozen core, HSE06's shifts between gas molecules were set against all-electron ΔSCF in PySCF: N 1s was, on average over 5 shifts, 0.07 eV (2%) off. Each value is one atom's, in one small model, and atoms of one bonding differ by a few tenths of an eV in a glass. The core is frozen but for the hole."], "members": [{"member": "a vacancy of N (built at N101), 3.9 Å into the GaN from interface 1: N130, 2.9 Å from the defect's centre, with bonds to four Ga", "HSE06": -0.58, "r²SCAN": -0.58, "PBEsol": -0.55}, {"member": "a vacancy of N (built at N68), 5.9 Å into the GaN from interface 2: N8, 5.2 Å from the defect's centre, with bonds to four Ga", "HSE06": -0.38, "r²SCAN": -0.37, "PBEsol": -0.36}], "agreement": {"margin": 0.1, "all methods": {"on_each_member's_sign": {"agree": 2, "disagree": 0}, "on_each_pair's_order": {"agree": 1, "disagree": 0}}, "r²SCAN against HSE06": {"on_each_member's_sign": {"agree": 2, "disagree": 0}, "on_each_pair's_order": {"agree": 1, "disagree": 0}, "mean_difference": 0.005, "mean_absolute_difference_as_percent_of_the_mean_size": 1.0, "mean_absolute_difference_in_changes_between_members_as_percent_of_their_mean_size": 5.0}, "PBEsol against HSE06": {"on_each_member's_sign": {"agree": 2, "disagree": 0}, "on_each_pair's_order": {"agree": 1, "disagree": 0}, "mean_difference": 0.025, "mean_absolute_difference_as_percent_of_the_mean_size": 5.2, "mean_absolute_difference_in_changes_between_members_as_percent_of_their_mean_size": 5.0}}}, {"quantity": "the change that the defect makes in an atom's N 1s binding energy, in eV, with the defect in charge +3", "methods_and_checks": ["XPS binding energies by ΔSCF in VASP 6.6.1, with plane waves to 420 eV and PAW potentials, in the screened hybrid HSE06, the meta-GGA r²SCAN and the GGA PBEsol, each self-consistent. A binding energy is the total energy with one core electron taken from one atom, less the ground state's, with the atoms held. The valence electrons relax about the hole. The hole is spherical and has no spin, and the other core electrons are frozen, so there are no multiplets, spin–orbit splittings, satellites or widths. The structures were relaxed beforehand in our DFT code's HSE06. The runs have the one k-point (¼, ¼, ¼). The electron leaves the cell, and the hole's periodic images are removed by this study's own solution of Komsa and Pasquarello's model, with the layers' calculated optical permittivities. That leaves a lone hole at its nearest interface, with the thick layer on each side going on for ever, and with any layer of under 8.5 Å between them as it is. No layer has free carriers. The defect has the lowest form that a search found near its site, from starts that were built by rule or proposed by learned potentials. It's named as it was built, and its bonds show what it became. Only a few of the added and near atoms have a hole. Most near ones were picked for a bond to an added atom or for the largest change of their potential in our DFT code, so they aren't typical. Each charge has the spin that a search for lower electronic states found in our DFT code, and keeps it with the hole. Of the charges that stayed at the defect, those given are up to three that HSE06 has lowest as the Fermi level crosses the gap of GaN, with the one at its top, and the neutral one of a bare O vacancy. None under −4 was tried, and those over +4 only for some impurities and added protons. The defect's own images are removed by that model too, with static permittivities, and its cell is lined up with the clean stack at the far atoms. Each binding energy is calculated as a difference from the same line in a gas, and put on an absolute scale by the measured N 1s at 405.56 eV in NH₃ (as given in Huang, J. Chem. Theory Comput., 20, 7990, 2024). A shift uses no measured value. The valence edge of GaN is its bulk's, at the layer's middle in the clean stack, in each functional's own bands, and a crystal's includes spin–orbit coupling. Its distance from this cell's last filled level is our DFT code's, with r²SCAN's for PBEsol. A measurement from the Fermi level is higher by that level's height over the edge. Against measurements, this study's HSE06 values (r²SCAN's at metals) were off on average by 0.32 eV (28.4%) in 55 shifts of atoms at interfaces or defects (with the right sign in 50 of the 51 of 0.3 eV or more), 0.33 eV (12.1%) in 16 shifts between layers (with the right sign in 16 of the 16 of 0.3 eV or more) and 0.42 eV (42% of a typical shift of 1 eV) in 38 lines counted from another element's or from a metal's Fermi level. Our marks are 25% with nine right signs in ten for each of the first two groups, and 0.5 eV for the third. By those, the first misses. Without GeO₂'s values, whose miss led us to change Ge's PAW file, the first group was 0.29 eV (26.6%) off, and the first misses. 49 more measured values have no calculated one. A measured peak's assignment to a bonding is itself often inferred, and some were measured on another shell, as Ga's and Ge's 3d. As a test of the frozen core, HSE06's shifts between gas molecules were set against all-electron ΔSCF in PySCF: N 1s was, on average over 5 shifts, 0.07 eV (2%) off. Each value is one atom's, in one small model, and atoms of one bonding differ by a few tenths of an eV in a glass. The core is frozen but for the hole."], "members": [{"member": "a vacancy of N (built at N101), 3.9 Å into the GaN from interface 1: N130, 3.1 Å from the defect's centre, with bonds to four Ga", "HSE06": 1.66, "r²SCAN": 1.57, "PBEsol": 1.46}, {"member": "a vacancy of N (built at N68), 5.9 Å into the GaN from interface 2: N8, 4.7 Å from the defect's centre, with bonds to four Ga", "HSE06": 0.68, "r²SCAN": 0.66, "PBEsol": 0.64}], "agreement": {"margin": 0.1, "all methods": {"on_each_member's_sign": {"agree": 2, "disagree": 0}, "on_each_pair's_order": {"agree": 1, "disagree": 0}}, "r²SCAN against HSE06": {"on_each_member's_sign": {"agree": 2, "disagree": 0}, "on_each_pair's_order": {"agree": 1, "disagree": 0}, "mean_difference": -0.055, "mean_absolute_difference_as_percent_of_the_mean_size": 4.7, "mean_absolute_difference_in_changes_between_members_as_percent_of_their_mean_size": 7.1}, "PBEsol against HSE06": {"on_each_member's_sign": {"agree": 2, "disagree": 0}, "on_each_pair's_order": {"agree": 1, "disagree": 0}, "mean_difference": -0.12, "mean_absolute_difference_as_percent_of_the_mean_size": 10.3, "mean_absolute_difference_in_changes_between_members_as_percent_of_their_mean_size": 16.3}}}, {"quantity": "the change that the defect makes in an atom's N 1s binding energy, in eV, with the defect in charge +1", "methods_and_checks": ["XPS binding energies by ΔSCF in VASP 6.6.1, with plane waves to 420 eV and PAW potentials, in the screened hybrid HSE06, the meta-GGA r²SCAN and the GGA PBEsol, each self-consistent. A binding energy is the total energy with one core electron taken from one atom, less the ground state's, with the atoms held. The valence electrons relax about the hole. The hole is spherical and has no spin, and the other core electrons are frozen, so there are no multiplets, spin–orbit splittings, satellites or widths. The structures were relaxed beforehand in our DFT code's HSE06. The runs have the one k-point (¼, ¼, ¼). The electron leaves the cell, and the hole's periodic images are removed by this study's own solution of Komsa and Pasquarello's model, with the layers' calculated optical permittivities. That leaves a lone hole at its nearest interface, with the thick layer on each side going on for ever, and with any layer of under 8.5 Å between them as it is. No layer has free carriers. The defect has the lowest form that a search found near its site, from starts that were built by rule or proposed by learned potentials. It's named as it was built, and its bonds show what it became. Only a few of the added and near atoms have a hole. Most near ones were picked for a bond to an added atom or for the largest change of their potential in our DFT code, so they aren't typical. Each charge has the spin that a search for lower electronic states found in our DFT code, and keeps it with the hole. Of the charges that stayed at the defect, those given are up to three that HSE06 has lowest as the Fermi level crosses the gap of GaN, with the one at its top, and the neutral one of a bare O vacancy. None under −4 was tried, and those over +4 only for some impurities and added protons. The defect's own images are removed by that model too, with static permittivities, and its cell is lined up with the clean stack at the far atoms. Each binding energy is calculated as a difference from the same line in a gas, and put on an absolute scale by the measured N 1s at 405.56 eV in NH₃ (as given in Huang, J. Chem. Theory Comput., 20, 7990, 2024). A shift uses no measured value. The valence edge of GaN is its bulk's, at the layer's middle in the clean stack, in each functional's own bands, and a crystal's includes spin–orbit coupling. Its distance from this cell's last filled level is our DFT code's, with r²SCAN's for PBEsol. A measurement from the Fermi level is higher by that level's height over the edge. Against measurements, this study's HSE06 values (r²SCAN's at metals) were off on average by 0.32 eV (28.4%) in 55 shifts of atoms at interfaces or defects (with the right sign in 50 of the 51 of 0.3 eV or more), 0.33 eV (12.1%) in 16 shifts between layers (with the right sign in 16 of the 16 of 0.3 eV or more) and 0.42 eV (42% of a typical shift of 1 eV) in 38 lines counted from another element's or from a metal's Fermi level. Our marks are 25% with nine right signs in ten for each of the first two groups, and 0.5 eV for the third. By those, the first misses. Without GeO₂'s values, whose miss led us to change Ge's PAW file, the first group was 0.29 eV (26.6%) off, and the first misses. 49 more measured values have no calculated one. A measured peak's assignment to a bonding is itself often inferred, and some were measured on another shell, as Ga's and Ge's 3d. As a test of the frozen core, HSE06's shifts between gas molecules were set against all-electron ΔSCF in PySCF: N 1s was, on average over 5 shifts, 0.07 eV (2%) off. Each value is one atom's, in one small model, and atoms of one bonding differ by a few tenths of an eV in a glass. The core is frozen but for the hole."], "members": [{"member": "a vacancy of N (built at N101), 3.9 Å into the GaN from interface 1: N130, 3.1 Å from the defect's centre, with bonds to four Ga", "HSE06": 0.44, "r²SCAN": 0.41, "PBEsol": 0.4}, {"member": "a vacancy of N (built at N68), 5.9 Å into the GaN from interface 2: N8, 5.2 Å from the defect's centre, with bonds to four Ga", "HSE06": 0.36, "r²SCAN": 0.35, "PBEsol": 0.34}], "agreement": {"margin": 0.1, "all methods": {"on_each_member's_sign": {"agree": 2, "disagree": 0}, "on_each_pair's_order": {"agree": 0, "disagree": 0, "too_close_to_tell": 1}}, "r²SCAN against HSE06": {"on_each_member's_sign": {"agree": 2, "disagree": 0}, "on_each_pair's_order": {"agree": 0, "disagree": 0, "too_close_to_tell": 1}, "mean_difference": -0.02, "mean_absolute_difference_as_percent_of_the_mean_size": 5.0, "mean_absolute_difference_in_changes_between_members_as_percent_of_their_mean_size": null}, "PBEsol against HSE06": {"on_each_member's_sign": {"agree": 2, "disagree": 0}, "on_each_pair's_order": {"agree": 0, "disagree": 0, "too_close_to_tell": 1}, "mean_difference": -0.03, "mean_absolute_difference_as_percent_of_the_mean_size": 7.5, "mean_absolute_difference_in_changes_between_members_as_percent_of_their_mean_size": null}}}]}